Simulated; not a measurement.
{"title": "A matched pair for the selective deposition of Ga₂O₃: GaCl₃, with no inhibitor, on Mo(110) and on Al₂O₃", "precursor": "GaCl₃ [gallium trichloride]", "series": ["Selective deposition: each precursor, with no inhibitor, on two surfaces. The first is bare Mo(110), and the second is amorphous Al₂O₃ with 7.2 OH per nm²"], "method": "Plane-wave PAW DFT, on periodic slabs. Learned potentials quenched any glass and proposed the poses and paths, and r²SCAN+rVV10 refined the lowest, so it gives the structures, bond lengths and charges. The other functionals' energies are single points on those structures, with hybrids only where the slab has a gap. A lower pose or path may exist, and only a few sorts of first reaction were searched.", "known_errors": "Such calculations failed our test of whether they predict a measured selectivity. A kinetic rule, which we fixed beforehand, turned their energies into a call of growth on one surface, on the other, or with no selectivity. It was right for 22 of 50 published cases (44%), where always saying “no selectivity” is right for 25. Of the 25 selective cases it got 6 and had 3 backwards, and it called 9 of the other 25 selective. Where all the functionals agreed it was right for 19 of 38. On 24 further cases it got 11, as does that same guess. This tests the slabs, the energies and that rule together, and says nothing of any one energy's accuracy. The simpler comparisons of rates that are given here weren't tested themselves, and neither they nor the methods' agreement should be read as a forecast of whether or where a film grows. Each surface is one small, ideal patch, which is taken to stay as it is. A rate is that of the most reactive site that was found, however scarce, so a face with few such sites can seem as reactive as one with many. Steps, grain boundaries, dirt, later reactions, the precursor's decomposition in the gas and the growth of nuclei are left out, so a ratio of first steps' rates isn't a film's selectivity. This method's transition states missed our check against measurements: r²SCAN+rVV10 put 18 of 19, mostly of small molecules on silicon and metals, lower against the gas than experiments do, and was off by 0.38 eV on average (76% of their mean size, or 3.7 decades in a rate at 250 °C), and rev-vdW-DF2 by 0.30 eV (59%). A second check judged r²SCAN+rVV10's mean errors by pass marks that we fixed beforehand. Its measurements are mostly of small molecules, and its desorptions mostly of weakly bound ones, near 200 K. The 55 free-energy barriers to desorption from metals were 22% off, mostly too high, which passes, but is no better than guessing one value for all (rev-vdW-DF2 was 30% off, mostly too low, and misses). Without Au and Ag r²SCAN+rVV10's error is 32%, which would miss. The 31 on bare oxides and graphite were 18% off, which passes (rev-vdW-DF2 was 29% off, and misses). The 20 prefactors of desorption were 1.5 decades off, mostly too high, which only just passes, but is no better than guessing one value for all. The 16 free-energy barriers to a first reaction on metals were 26% off, mostly too low, which misses (rev-vdW-DF2 was 26% off, mostly too low, and misses). The 14 free-energy barriers to a layer's decomposition on metals were 51% off, mostly too high, which misses, and is no better than guessing one value for all (rev-vdW-DF2 was 50% off, and misses). The worst was four times too high, in a perfect layer that left its fragments no free site, and 3 more layers gave no value. The 10 chances that a precursor reacts at a collision were 4.2 decades off, too high in 8, which misses, and is no better than guessing one value for all (rev-vdW-DF2 was 4.0 decades off, too high in 8, and misses). About half of those references are our estimates from the dose that saturates a face, whereas the calculation is for its best site. The 12 chances that H₂ or CH₄ reacts at a collision with a metal were 1.6 decades off, too high in 12, which passes (rev-vdW-DF2 was 1.0 decades off, too high in 10, and passes). The 43 full layers' densities were 27% off, which misses. On metals the outcome was right for 42 of 43 molecules that react on heating, and 18 of 27 that leave whole, which misses. Another 5 of its slowest cases hadn't ended. No rate was checked for a precursor of Mo, Ru or Hf, on a native oxide, or for any precursor on a layer. The Al₂O₃ slab isn't in its lowest form. The values here count from the slab as it was prepared, unless they say otherwise.", "definitions": "Energies are electronic ones, in eV, with no zero-point term. A binding energy, a top and a reaction energy count from the surface and the molecule apart, and are negative where they lie lower. A reaction's top is its highest saddle, or what stands in for one, and its products may lie higher still. Its barrier is that top above the whole molecule's bound state, as it's given. No barrier was searched between that state and the gas or a path's start, so the desorption barrier is taken as the binding's size. A reaction's values are those of the site where its path was followed, and its product may lie lower at another. A table of the fastest reaction's rates takes each method's own fastest at each temperature. A star marks what is bound to the surface, and ·H a molecule or ligand that has taken up a hydrogen.", "rates": {"about": "Rates are by transition-state theory, from each named method's energies on r²SCAN+rVV10's structures, with a value for each temperature. The spread is the range of the methods' logarithms. rev-vdW-DF2 and optB88-vdW are close kin, so their agreement shows little. Gases are ideal, with their translation, rigid rotation, symmetry number and spin. Calculated vibrations are r²SCAN+rVV10's harmonic ones, of the whole molecule and of the surface's light atoms that it engages. A small imaginary one counts as real, and any under 50 cm⁻¹ is raised to that. Every site is taken to cover 0.2 nm², to match the calculated one, to ignore its neighbours and to trap each molecule that strikes it while it's empty. Desorption follows from that by detailed balance. “At once” marks a constant over kT/h, about 10¹³ s⁻¹, where this theory fails and no spread is given. A reaction's rate is how fast an unreacted site is converted for good, if that were its only reaction. A product can fall back until its by-product leaves, or until a further step uses it up, which is assumed to take a second. Only the time that a site spends unreacted is counted, so a rate can exceed that step's. The rate includes the wait for a molecule, so it can't exceed the collisions, and methods that all reach that limit may still differ on the barrier. Tunnelling, other conformers and a weakly bound molecule's free gliding are left out, so the spread isn't the whole error. These are single steps on an ideal face, and not rates of growth.", "celsius": [150, 250, 350], "pressures_Pa": {"precursor": 10}}, "surfaces": {"Mo(110)": {"is": "bare Mo(110)", "work_function_eV": {"r²SCAN+rVV10": 4.74}}, "Al₂O₃": {"is": "amorphous Al₂O₃ with 7.2 OH per nm²", "note": "This is one patch of 1.1 nm² of one glass, whose sites differ from each other and from other patches'.", "slab's_band_edges_from_the_vacuum_eV": {"r²SCAN+rVV10": {"highest_filled": -6.72, "lowest_empty": -2.14}, "HSE06-D3(BJ)": {"highest_filled": -7.6, "lowest_empty": -1.92}}}}, "precursor_on_the_clean_surfaces": {"Mo(110)": {"cell": "1.12 nm², 64 atoms before the gas, 3×3 k-points and 510 eV", "doubts": ["Some of these results are doubtful; see the notes after them."], "whole_molecule": "No adsorbed state in which it stays whole is given.", "fastest_reaction_by_r²SCAN+rVV10_at_250_C": {"equation": "GaCl₃ → Ga* + Cl* + Cl* + Cl*, in which further bonds part too", "doubts": ["Some of these results are doubtful; see the notes after them."], "sort": "scission of its Ga–Cl bond", "bader_charge_of_the_gas's_atoms_at_its_end_e": -1.85, "reaction_energy_eV": {"r²SCAN+rVV10": -5.3, "rev-vdW-DF2": -5.1, "optB88-vdW": -5.03, "spread": "0.27 eV (5%)"}, "vibrations": "calculated", "notes_on_the_results": {"doubts": ["No barrier was found on the path to its product, so its rate is an upper limit.", "In its product's settled form a further bond (Ga–Cl) is 38% longer than in the gas, and so has all but parted.", "Bonds other than its own changed too, and the energies include that.", "Its reaction energy is that of a lower form of the product, to which no way was calculated."]}}, "log10_rate_of_the_fastest_reaction_per_site_per_second": {"r²SCAN+rVV10": [4.3, 4.2, 4.2], "rev-vdW-DF2": [4.3, 4.2, 4.2], "optB88-vdW": [4.3, 4.2, 4.2], "spread": [0.0, 0.0, 0.0]}, "notes_on_the_results": {"doubts": ["No bound state of the whole molecule was found, as the poses that DFT relaxed reacted.", "The search for poses also met a reacted state (GaCl₃ → Ga* + Cl* + Cl* + Cl*) at about -5.8 eV in r²SCAN+rVV10, below the bound molecule and every product on the surface that is given. No path to it is given, so the molecule may be held more firmly than these values and rates suggest."]}}, "Al₂O₃": {"cell": "1.11 nm², 111 atoms before the gas, 1×1 k-points and 540 eV", "doubts": ["Some of these results are doubtful; see the notes after them."], "whole_molecule": {"held_by": "1 bond between its Ga and the face's O and 2 hydrogen bonds between its Cl and the face's H", "shortest_distances_Å": {"its Ga to the face's O": 1.9, "its Cl to the face's H": 2.38}, "its_most_stretched_bond": "Ga–Cl, by 4%", "bader_charge_of_the_bound_molecule_e": -0.12, "binding_energy_eV": {"r²SCAN+rVV10": -2.25, "rev-vdW-DF2": -1.87, "optB88-vdW": -2.04, "HSE06-D3(BJ)": -2.32, "ωB97M-V": -2.28, "spread": "0.45 eV (20%)"}, "vibrations": "calculated", "desorption": {"log10_prefactor_per_second_at_250_C": 17.2, "log10_rate_constant_per_second": {"r²SCAN+rVV10": [-7.8, -3.0, 0.2], "rev-vdW-DF2": [-3.3, 0.7, 3.3], "optB88-vdW": [-5.3, -1.0, 1.9], "HSE06-D3(BJ)": [-8.6, -3.7, -0.3], "ωB97M-V": [-8.2, -3.3, 0.0], "spread": [5.3, 4.4, 3.6]}}}, "fastest_reaction_by_r²SCAN+rVV10_at_250_C": {"equation": "O–H* + GaCl₃ → O–GaCl₂* + HCl", "doubts": ["Some of these results are doubtful; see the notes after them."], "sort": "exchange of its Cl with the face's O–H", "lengths_at_its_top_Å": {"O–H, parting": 1.03, "H–Cl, forming": 1.85, "Ga–O, forming": 1.97}, "barrier_eV": {"r²SCAN+rVV10": 1.29, "rev-vdW-DF2": 1.21, "optB88-vdW": 1.24, "HSE06-D3(BJ)": 1.33, "ωB97M-V": 1.37, "spread": "0.16 eV (12%)"}, "top_eV": {"r²SCAN+rVV10": -0.97, "rev-vdW-DF2": -0.66, "optB88-vdW": -0.8, "HSE06-D3(BJ)": -0.99, "ωB97M-V": -0.91, "spread": "0.33 eV (34%)"}, "reaction_energy_with_the_by_product_in_the_gas_eV": {"r²SCAN+rVV10": -0.78, "rev-vdW-DF2": -0.57, "optB88-vdW": -0.64, "HSE06-D3(BJ)": -0.83, "ωB97M-V": -0.77, "spread": "0.26 eV (33%)"}, "desorption_barrier_of_the_by_product_eV": {"r²SCAN+rVV10": 0.39, "rev-vdW-DF2": 0.34, "optB88-vdW": 0.41, "HSE06-D3(BJ)": 0.37, "ωB97M-V": 0.34, "spread": "0.07 eV (18%)"}, "vibrations": "calculated", "log10_prefactor_per_second_at_250_C": 12.1, "notes_on_the_results": {"doubts": ["One of its bonds parts where no saddle was located, so its saddle is that of another stage."]}}, "log10_rate_of_the_fastest_reaction_per_site_per_second": {"r²SCAN+rVV10": [-2.5, 0.3, 2.2], "rev-vdW-DF2": [-1.6, 1.0, 2.7], "optB88-vdW": [-2.0, 0.7, 2.5], "HSE06-D3(BJ)": [-3.1, -0.2, 1.8], "ωB97M-V": [-3.5, -0.6, 1.5], "spread": [1.9, 1.6, 1.2]}, "other_reactions": [{"equation": "GaCl₃ → GaCl₂* + Cl*", "r²SCAN+rVV10": {"top_eV": -1.82, "reaction_energy_eV": -1.9}, "notes_on_the_results": {"doubts": ["At 250 °C its product mostly falls back."]}}], "notes_on_the_results": {"doubts": ["One of the face's protons moved to, or well towards, another atom under the bound molecule. The binding includes that, and no barrier to it was searched for."]}}}, "comparison": {"about": "These are calculated steps on ideal slabs, and no forecast of whether or where a film grows, even where the methods agree. A rule that we built on such steps called 22 of 50 published cases of selective deposition rightly (44%), where always saying “no selectivity” gets 25. What follows comes from the same states as the rates above. The precursor's uptake is how often an empty site gains it for at least a second. Where the bound molecule stays that long, every collision is assumed to count, less any that a calculated saddle before that state turns back. Otherwise it's the collisions times the chance of its likeliest reaction that leaves its central atom there. It has a range where a product can fall back or carry that atom off, or where the whole molecule, if it ignored its neighbours, would fill most sites but leaves within a second, as the further step that uses that state up takes a second or no time. Where r²SCAN+rVV10 has a by-product leave within that second, its calculated exit is the further step, and gives no range.", "log10_of_the_precursor's_uptake_on_Mo(110)_over_that_on_Al₂O₃": {"r²SCAN+rVV10": [0.0, 0.0, 0.0], "rev-vdW-DF2": [0.0, 0.2, 0.6], "optB88-vdW": [0.0, 0.0, 0.1], "spread": [0.0, 0.2, 0.6]}, "at_250_C": "By r²SCAN+rVV10, on Mo(110) the precursor is taken up by reacting (GaCl₃ → Ga* + Cl* + Cl* + Cl*, in which further bonds part too), at about 10^4 s⁻¹. On Mo(110) DFT didn't search for a barrier on the way to that path's start, so the rate may be too high. On Al₂O₃ the precursor binds by 2.3 eV and stays, and is assumed to be taken up at every collision, which is an upper limit, as any barrier on its way in is left out. Its calculated uptake is within tenfold on the two by all 3 methods. It's over 1 s⁻¹ on both by all 3 methods."}, "run_times": {"about": "Measured hours of all the calculations that this pair draws on, most of which other records share. A card is a GPU.", "programs": ["dft", "dft", "PET-MAD-S 1.6.0", "simple-dftd3 1.7"], "r²SCAN+rVV10": {"core_hours": 140.82}, "rev-vdW-DF2": {"core_hours": 8.17}, "optB88-vdW": {"core_hours": 8.86}, "HSE06-D3(BJ)": {"core_hours": 13.11}, "ωB97M-V": {"core_hours": 28.43, "card_hours": 0.01}, "searches, and other runs": {"core_hours": 58.56, "card_hours": 0.06}}}